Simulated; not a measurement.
{"formula": "Na3BiO(OH)4·2H2O", "space_group": "P-1", "property": "refractive index and optical absorption", "method": {"name": "r²SCAN with spin–orbit coupling, by independent particles, with the shift that would give HSE06's gap without the coupling, and without excitons, local fields or phonons", "program": "dft", "known_error": "In our tests it missed 15 measured gaps of compounds of Tl, Pb or Bi by 0.4 eV on average, mostly too low, and eight refractive indices were 4% too high."}, "notes": ["Each transition is smeared by 0.1 eV, which limits how well an onset is placed.", "Local fields would lower the index and the absorption most for light polarised perpendicular to its layers. In our tests on four layered semiconductors, that index less the one within the layers was 0.2 to 0.6 too high, so a large birefringence may be half the real one, and a small one many times too small or of the wrong sign.", "The remaining notes are on the crystal's structure and ground state.", "Without spin–orbit coupling, a wide gap in r²SCAN+rVV10 of an oxide of Bi is typically within about 10% of the measured edge of absorption.", "With spin–orbit coupling a gap in r²SCAN+rVV10 is usually too narrow, so it needn't be nearer the real one than the gap without."], "values": {"refractive_index_at_long_wavelengths": 1.69, "electronic_permittivity": 2.87, "refractive_index_at_589_nm": 1.73, "refractive_index_at_589_nm_by_polarisation": {"at 19° from c": 1.68, "nearly perpendicular to the bc plane": 1.73, "at 18° from b": 1.76}, "birefringence_at_long_wavelengths": 0.066, "birefringence_at_589_nm": 0.079, "abbe_number": 31, "onset_of_direct_absorption_at_1_per_μm_eV": 5.14, "onset_above_band_gap_eV": 0.07, "onset_of_direct_absorption_at_10_per_μm_eV": 5.21, "direct_absorption_at_589_nm_per_μm": 0, "efficiency_of_an_ideal_solar_cell_0.5_μm_thick_by_direct_absorption_percent": 0.0}, "structure": {"cell": {"a": 6.748, "b": 7.412, "c": 8.024, "alpha": 89.28, "beta": 92.54, "gamma": 64.21}, "sites": [["Na", "2i", 0.0502, 0.1243, 0.3705], ["Na", "2i", 0.2069, 0.3846, 0.633], ["Na", "2i", 0.3075, 0.6384, 0.3584], ["Bi", "2i", 0.4643, 0.8891, 0.6796], ["O", "2i", 0.0886, 0.1228, 0.6565], ["O", "2i", 0.1297, 0.1111, 0.084], ["O", "2i", 0.1808, 0.3794, 0.3502], ["O", "2i", 0.255, 0.701, 0.0655], ["O", "2i", 0.2569, 0.3805, 0.924], ["O", "2i", 0.3305, 0.6419, 0.6597], ["O", "2i", 0.431, 0.8774, 0.4218], ["H", "2i", 0.027, 0.8236, 0.9642], ["H", "2i", 0.0491, 0.1481, 0.7712], ["H", "2i", 0.1273, 0.4127, 0.2351], ["H", "2i", 0.1825, 0.9645, 0.0751], ["H", "2i", 0.2482, 0.496, 0.9931], ["H", "2i", 0.2218, 0.2873, 0.9894], ["H", "2i", 0.3224, 0.618, 0.7776], ["H", "2i", 0.404, 0.6838, 0.0514]], "relaxed_in": "r²SCAN+rVV10", "starting_structure": "a calculated one from the Materials Project"}, "ground_state": {"method": "r²SCAN+rVV10", "program": "dft", "energy_above_hull_meV_per_atom": 0, "magnetic_order": "none"}, "notes_on_the_results": {"notes": ["Every transition is moved up by 0.78 eV, which without the coupling would make the least direct gap 5.48 eV, as in HSE06. The coupling narrows r²SCAN's least direct gap by 0.35 eV, to 4.35 eV, which the shift makes 5.14 eV. It narrows r²SCAN's band gap by 0.35 eV, and the same change turns the 5.41 eV in HSE06 into 5.07 eV.", "The polarisations' onsets lie close together: their spread, from where one reaches 1 per μm to where all do, is 0.03 eV.", "Up to 12 eV, the mean ε₂, smoothed by 0.1 eV, has peaks of 3.0 at 5.5 eV and 2.8 at 7.1 eV.", "Without the coupling, by the same functional and shift, absorption would reach 1 per μm at 5.48 eV, which is 0.07 eV above its band gap of 5.41 eV; the spread between polarisations would be 0.09 eV; the index at 589 nm would be 1.71; the Abbe number would be 34.4; a film's efficiency would be 0.0%."]}, "run_times": {"this_property": ["r²SCAN single point, 2 runs (38 atoms): 7 s (36 k-points) and 20 s (120 k-points) on 16 vCPUs (AMD EPYC).", "r²SCAN single point with band energies, 3 runs (38 atoms, 36 k-points): from 8 s (bands at 15 k-points) to 18 s (bands at 132 k-points) on 16 vCPUs (AMD EPYC), summing to 37 s.", "HSE06 single point with band energies (38 atoms, 18 k-points, bands at 8 k-points): 38 s on 16 vCPUs (AMD EPYC).", "r²SCAN+SOC single point with band energies (38 atoms, 36 k-points, with a search for the band edges over many further k-points): 22 s on 16 vCPUs (AMD EPYC).", "r²SCAN+SOC single point with independent-particle optics (38 atoms, 48 k-points, 384-point k-mesh for the optics, 180 empty bands): 46 min on 32 vCPUs (AMD EPYC).", "r²SCAN single point with independent-particle optics, 2 runs (38 atoms, 48 k-points, 90 empty bands): 2.6 min (384-point k-mesh for the optics) and 3.6 min (k·p interpolation between the k-points) on 16 vCPUs (AMD EPYC).", "Together these used 27 vCPU-hours."]}}